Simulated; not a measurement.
{"formula": "Mg3Se2S", "space_group": "Cc", "property": "infrared spectrum", "method": {"name": "r²SCAN+rVV10, from the harmonic vibrations at Γ and the Born charges, with the response to a field in r²SCAN", "program": "dft", "known_error": "In our tests of r²SCAN on 200 measured infrared and Raman lines of 41 crystals, half of the frequencies were within 1.6% and nine in ten within 7%, soft ones worst, but no intensity was compared with a measurement."}, "notes": ["By symmetry, the optical modes are 16A′ + 17A″, seen in both Raman and infrared spectra.", "Only a few kinds of bond are examined in naming a mode's motion, so it may also stretch others.", "The lines are at their harmonic, transverse frequencies. Stability away from Γ wasn't calculated. Intensities are areas, averaged over directions and for a mole of the formula as it's written. A relative one has the largest as 100. Brackets give the direction of the field that is absorbed. Only the main shares of the kinetic energy are given.", "The remaining notes are on the crystal's structure and ground state.", "The gap in r²SCAN+rVV10 is typically 20 to 30% too narrow, by our tests."], "caution": "Some of these results are doubtful; see the notes after them.", "structure": {"cell": {"a": 7.143, "b": 12.379, "c": 7.138, "beta": 109.4}, "sites": [["Mg", "4a", 0, 0.0774, 0], ["Mg", "4a", 0.0032, 0.2436, 0.5133], ["Mg", "4a", 0.0176, 0.4162, 0.0138], ["Se", "4a", 0.3811, 0.0839, 0.1337], ["Se", "4a", 0.3824, 0.2525, 0.6336], ["S", "4a", 0.3818, 0.4186, 0.1342]], "relaxed_in": "r²SCAN+rVV10", "starting_structure": "a calculated one from the Alexandria database"}, "values": {"infrared_active_lines": 33, "strongest_line_cm-1": 278, "its_intensity_km_per_mol": 300, "total_intensity_km_per_mol": 1908, "highest_polar_longitudinal_frequency_cm-1": 388, "lines": [{"frequency_cm-1": 62, "symmetry": "A″ (∥ b)", "relative_intensity": 0, "raman_active": true, "kinetic_energy": "Se 68%, Mg 26%"}, {"frequency_cm-1": 63, "symmetry": "A′ (⊥ b)", "relative_intensity": 0, "raman_active": true, "kinetic_energy": "Se 65%, Mg 26%"}, {"frequency_cm-1": 79, "symmetry": "A′ (⊥ b)", "relative_intensity": 0, "raman_active": true, "kinetic_energy": "Se 72%, Mg 25%"}, {"frequency_cm-1": 86, "symmetry": "A″ (∥ b)", "relative_intensity": 0, "raman_active": true, "kinetic_energy": "Se 65%, Mg 27%"}, {"frequency_cm-1": 96, "symmetry": "A″ (∥ b)", "relative_intensity": 0, "raman_active": true, "kinetic_energy": "Se 57%, Mg 29%"}, {"frequency_cm-1": 101, "symmetry": "A′ (⊥ b)", "relative_intensity": 0, "raman_active": true, "kinetic_energy": "Se 50%, Mg 32%, S 18%"}, {"frequency_cm-1": 121, "symmetry": "A′ (⊥ b)", "relative_intensity": 0, "raman_active": true, "kinetic_energy": "Se 69%, Mg 23%"}, {"frequency_cm-1": 124, "symmetry": "A″ (∥ b)", "relative_intensity": 0, "raman_active": true, "kinetic_energy": "Se 65%, Mg 26%"}, {"frequency_cm-1": 132, "symmetry": "A″ (∥ b)", "relative_intensity": 0, "raman_active": true, "kinetic_energy": "Se 62%, Mg 27%"}, {"frequency_cm-1": 139, "symmetry": "A′ (⊥ b)", "relative_intensity": 0, "raman_active": true, "kinetic_energy": "Se 40%, Mg 34%, S 26%"}, {"frequency_cm-1": 183, "symmetry": "A″ (∥ b)", "relative_intensity": 1, "raman_active": true, "kinetic_energy": "Se 62%, S 23%"}, {"frequency_cm-1": 191, "symmetry": "A″ (∥ b)", "relative_intensity": 0, "raman_active": true, "kinetic_energy": "Se 50%, S 31%, Mg 19%"}, {"frequency_cm-1": 197, "symmetry": "A′ (⊥ b)", "relative_intensity": 2, "raman_active": true, "kinetic_energy": "Se 45%, S 34%, Mg 21%"}, {"frequency_cm-1": 203, "symmetry": "A′ (⊥ b)", "relative_intensity": 3, "raman_active": true, "kinetic_energy": "Se 41%, S 38%, Mg 21%"}, {"frequency_cm-1": 221, "symmetry": "A″ (∥ b)", "relative_intensity": 2, "raman_active": true, "kinetic_energy": "S 41%, Se 32%, Mg 28%"}, {"frequency_cm-1": 271, "symmetry": "A″ (∥ b)", "relative_intensity": 13, "raman_active": true, "kinetic_energy": "Mg 77%, Se 22%", "motion": "stretches Mg–Se"}, {"frequency_cm-1": 271, "symmetry": "A′ (⊥ b)", "relative_intensity": 10, "raman_active": true, "kinetic_energy": "Mg 76%, Se 24%", "motion": "stretches Mg–Se"}, {"frequency_cm-1": 276, "symmetry": "A″ (∥ b)", "relative_intensity": 0, "raman_active": true, "kinetic_energy": "Mg 78%, Se 21%", "motion": "stretches Mg–Se"}, {"frequency_cm-1": 277, "symmetry": "A′ (⊥ b)", "relative_intensity": 71, "raman_active": true, "kinetic_energy": "Mg 77%, Se 23%", "motion": "stretches Mg–Se"}, {"frequency_cm-1": 278, "symmetry": "A′ (⊥ b)", "relative_intensity": 100, "raman_active": true, "kinetic_energy": "Mg 80%, Se 20%", "motion": "stretches Mg–Se"}, {"frequency_cm-1": 280, "symmetry": "A′ (⊥ b)", "relative_intensity": 5, "raman_active": true, "kinetic_energy": "Mg 80%, Se 20%", "motion": "stretches Mg–Se"}, {"frequency_cm-1": 281, "symmetry": "A″ (∥ b)", "relative_intensity": 77, "raman_active": true, "kinetic_energy": "Mg 78%, Se 21%", "motion": "stretches Mg–Se"}, {"frequency_cm-1": 292, "symmetry": "A′ (⊥ b)", "relative_intensity": 6, "raman_active": true, "kinetic_energy": "Mg 90%", "motion": "stretches Mg–Se"}, {"frequency_cm-1": 295, "symmetry": "A″ (∥ b)", "relative_intensity": 9, "raman_active": true, "kinetic_energy": "Mg 94%", "motion": "stretches Mg–Se"}, {"frequency_cm-1": 301, "symmetry": "A′ (⊥ b)", "relative_intensity": 17, "raman_active": true, "kinetic_energy": "Mg 90%", "motion": "stretches Mg–Se"}, {"frequency_cm-1": 301, "symmetry": "A″ (∥ b)", "relative_intensity": 16, "raman_active": true, "kinetic_energy": "Mg 83%", "motion": "stretches Mg–Se"}, {"frequency_cm-1": 315, "symmetry": "A″ (∥ b)", "relative_intensity": 1, "raman_active": true, "kinetic_energy": "Mg 77%, S 21%", "motion": "stretches Mg–S"}, {"frequency_cm-1": 322, "symmetry": "A″ (∥ b)", "relative_intensity": 27, "raman_active": true, "kinetic_energy": "Mg 77%, S 22%", "motion": "stretches Mg–S and Mg–Se"}, {"frequency_cm-1": 326, "symmetry": "A′ (⊥ b)", "relative_intensity": 94, "raman_active": true, "kinetic_energy": "Mg 59%, S 40%", "motion": "stretches Mg–S"}, {"frequency_cm-1": 328, "symmetry": "A″ (∥ b)", "relative_intensity": 0, "raman_active": true, "kinetic_energy": "Mg 53%, S 46%", "motion": "stretches Mg–S"}, {"frequency_cm-1": 330, "symmetry": "A′ (⊥ b)", "relative_intensity": 86, "raman_active": true, "kinetic_energy": "Mg 55%, S 44%", "motion": "stretches Mg–S"}, {"frequency_cm-1": 335, "symmetry": "A′ (⊥ b)", "relative_intensity": 30, "raman_active": true, "kinetic_energy": "Mg 55%, S 45%", "motion": "stretches Mg–S"}, {"frequency_cm-1": 336, "symmetry": "A″ (∥ b)", "relative_intensity": 64, "raman_active": true, "kinetic_energy": "Mg 59%, S 40%", "motion": "stretches Mg–S"}]}, "ground_state": {"method": "r²SCAN+rVV10", "program": "dft", "energy_above_hull_meV_per_atom": 39, "magnetic_order": "none"}, "notes_on_the_results": {"notes": ["The second strongest line, at 326 cm⁻¹, is 94% as strong as the strongest, so a small error could make them change places.", "The Born charges, as means over directions and each element's atoms, are 1.89 for Mg, −1.84 for Se and −2.00 for S."]}, "run_times": {"this_property": ["r²SCAN+rVV10 finite-difference Γ-point phonons with their ground state (12 atoms, 36 k-points): 93 s on 16 vCPUs (AMD EPYC).", "r²SCAN DFPT permittivity and Born charges with their ground state (12 atoms, 36 k-points, further k-points of its own for the field's response): 87 s on 4 vCPUs (Intel Xeon Platinum 8259CL).", "Together these used 31 vCPU-minutes."]}}